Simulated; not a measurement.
{"formula": "CaNi4B", "space_group": "P6/mmm", "property": "plasma frequency and Fermi velocity", "method": {"name": "r²SCAN", "program": "The DFT code and BoltzTraP2 26.3.1", "known_error": "In our tests on 28 metals, its plasma frequencies missed the measured ones by 13% in the median and were mostly too high, most of all in the magnets Fe and FeSn, at 1.7 and 2.6 times the measured."}, "notes": ["BoltzTraP2 interpolated the bands from 320 irreducible k-points. The sums over the Fermi surface are at 300 K, without spin–orbit coupling. The plasma frequency is Drude's, unscreened. All electrons are taken to have one mean free path λ, which isn't calculated. Correlations that make electrons heavier are left out."], "values": {"plasma_frequency_eV": 3.16, "rms_fermi_velocity_1e5_m_per_s": 3.2, "resistivity_times_mean_free_path_1e-16_ohm_m2": 17.2, "lowest_plasma_frequency_eV": 3.1, "highest_plasma_frequency_eV": 3.27, "resistivity_times_mean_free_path_along_best_axis_1e-16_ohm_m2": 17.1, "resistivity_times_mean_free_path_along_worst_axis_1e-16_ohm_m2": 17.3}, "structure": {"cell": {"a": 4.995, "c": 6.776}, "sites": [["Ca", "1a", 0, 0, 0], ["Ca", "1b", 0, 0, 0.5], ["Ni", "2c", "1/3", "2/3", 0], ["Ni", "6i", 0.5, 0, 0.2946], ["B", "2d", "1/3", "2/3", 0.5]], "relaxed_in": "r²SCAN", "starting_structure": "a measured one from the Crystallography Open Database"}, "ground_state": {"method": "r²SCAN", "program": "dft", "energy_above_hull_meV_per_atom": 0, "magnetic_order": "none"}, "notes_on_the_results": {"notes": ["The plasma frequency is 3.10 eV in the ab plane and 3.27 along c, with a root mean square of 3.16.", "The resistivity times λ is 17.1 × 10⁻¹⁶ Ω m² in the ab plane and 17.3 along c, with a harmonic mean of 17.2."]}, "run_times": {"this_property": ["r²SCAN single point with band energies (12 atoms, 384 k-points, bands at 56 k-points): 18 s on 4 vCPUs (AMD EPYC).", "r²SCAN single point with band energies, 4 runs (12 atoms, 384 k-points): from 10 s to 15 s (both of those: bands at 320 k-points) on 16 vCPUs (AMD EPYC), summing to 47 s.", "BoltzTraP2, band interpolation and Boltzmann transport, 3 runs (12 atoms, 8 bands): from 5 s (56 irreducible k-points) to 7 s (126 irreducible k-points) on 4 vCPUs (AMD EPYC), summing to 17 s.", "Together these used 15 vCPU-minutes."]}}